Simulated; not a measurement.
{"formula": "Ni2As2O7", "space_group": "C2/m", "property": "infrared spectrum", "method": {"name": "r²SCAN+U (U = 2.4 eV on Ni), from the harmonic vibrations at Γ and the Born charges, with those charges from Berry phases, and with the electronic permittivity in HSE06", "program": "dft", "known_error": "In our tests of r²SCAN on 200 measured infrared and Raman lines of 41 crystals, half of the frequencies were within 1.6% and nine in ten within 7%, soft ones worst, but no intensity was compared with a measurement; none of those tests was on a magnet."}, "notes": ["By symmetry, the optical modes are 8Ag + 7Bg, seen in Raman spectra alone; and 6Au + 9Bu, seen in infrared spectra alone.", "The lines are at their harmonic, transverse frequencies, and a negative one is imaginary. Stability away from Γ wasn't calculated. Intensities are areas, averaged over directions and for a mole of the formula as it's written. A relative one has the largest as 100, and is null where symmetry forbids the line. Brackets give the direction of the field that is absorbed. Only the main shares of the kinetic energy are given. A line with no motion named may still stretch bonds.", "The remaining notes are on the crystal's structure and ground state.", "A real form can lie above another if it is made at high pressure or temperature. DFT can also misrank two forms, as r²SCAN puts rutile above anatase, and hcp Co above bcc.", "In our tests on oxides of divalent Mn or Ni, the gap in r²SCAN with a U was mostly too narrow, by up to 1.8 eV.", "r²SCAN+U can choose the wrong magnetic order, or give one to a crystal that really has none."], "caution": "Some of these results are doubtful; see the notes after them.", "structure": {"cell": {"a": 6.466, "b": 8.506, "c": 4.752, "beta": 101.93}, "sites": [["Ni", "4g", 0, 0.3123, 0], ["As", "4i", 0.2381, 0, 0.4014], ["O", "2c", 0, 0, 0.5], ["O", "4i", 0.402, 0, 0.7286], ["O", "8j", 0.2385, 0.1668, 0.2131]], "relaxed_in": "r²SCAN+U (U = 2.4 eV on Ni)", "starting_structure": "a calculated one from the Materials Project"}, "values": {"infrared_active_lines": 15, "strongest_line_cm-1": null, "as_calculated_for_the_unstable_structure": {"strongest_line_cm-1": 798, "its_intensity_km_per_mol": 1423, "total_intensity_km_per_mol": 7115, "highest_polar_longitudinal_frequency_cm-1": 1101, "lines": [{"frequency_cm-1": -90, "symmetry": "Bu (⊥ b)", "relative_intensity": 10, "raman_active": false, "kinetic_energy": "O 89%", "motion": "bends As₂O₇ groups"}, {"frequency_cm-1": -57, "symmetry": "Au (∥ b)", "relative_intensity": 3, "raman_active": false, "kinetic_energy": "O 93%", "motion": "bends As₂O₇ groups"}, {"frequency_cm-1": 152, "symmetry": "Bg", "relative_intensity": null, "raman_active": true, "kinetic_energy": "O 43%, As 43%", "motion": "turns As₂O₇ groups"}, {"frequency_cm-1": 166, "symmetry": "Bg", "relative_intensity": null, "raman_active": true, "kinetic_energy": "Ni 98%"}, {"frequency_cm-1": 169, "symmetry": "Bu (⊥ b)", "relative_intensity": 0, "raman_active": false, "kinetic_energy": "Ni 53%, As 36%"}, {"frequency_cm-1": 192, "symmetry": "Bg", "relative_intensity": null, "raman_active": true, "kinetic_energy": "Ni 67%, O 33%"}, {"frequency_cm-1": 194, "symmetry": "Ag", "relative_intensity": null, "raman_active": true, "kinetic_energy": "Ni 58%, As 28%"}, {"frequency_cm-1": 206, "symmetry": "Au (∥ b)", "relative_intensity": 3, "raman_active": false, "kinetic_energy": "O 93%", "motion": "bends As₂O₇ groups"}, {"frequency_cm-1": 229, "symmetry": "Bu (⊥ b)", "relative_intensity": 56, "raman_active": false, "kinetic_energy": "O 48%, Ni 48%"}, {"frequency_cm-1": 260, "symmetry": "Ag", "relative_intensity": null, "raman_active": true, "kinetic_energy": "O 39%, Ni 35%, As 26%", "motion": "turns As₂O₇ groups"}, {"frequency_cm-1": 263, "symmetry": "Au (∥ b)", "relative_intensity": 4, "raman_active": false, "kinetic_energy": "Ni 51%, As 30%, O 19%", "motion": "stretches Ni–O"}, {"frequency_cm-1": 295, "symmetry": "Bu (⊥ b)", "relative_intensity": 32, "raman_active": false, "kinetic_energy": "O 88%", "motion": "bends As₂O₇ groups"}, {"frequency_cm-1": 322, "symmetry": "Bu (⊥ b)", "relative_intensity": 21, "raman_active": false, "kinetic_energy": "O 43%, As 34%, Ni 23%", "motion": "bends As₂O₇ groups"}, {"frequency_cm-1": 323, "symmetry": "Bg", "relative_intensity": null, "raman_active": true, "kinetic_energy": "O 52%, As 31%, Ni 17%", "motion": "turns As₂O₇ groups"}, {"frequency_cm-1": 326, "symmetry": "Ag", "relative_intensity": null, "raman_active": true, "kinetic_energy": "As 53%, O 46%"}, {"frequency_cm-1": 342, "symmetry": "Ag", "relative_intensity": null, "raman_active": true, "kinetic_energy": "O 74%, As 22%", "motion": "bends As₂O₇ groups"}, {"frequency_cm-1": 367, "symmetry": "Bg", "relative_intensity": null, "raman_active": true, "kinetic_energy": "O 94%", "motion": "bends As₂O₇ groups"}, {"frequency_cm-1": 369, "symmetry": "Ag", "relative_intensity": null, "raman_active": true, "kinetic_energy": "O 77%, As 22%", "motion": "bends As₂O₇ groups"}, {"frequency_cm-1": 398, "symmetry": "Au (∥ b)", "relative_intensity": 27, "raman_active": false, "kinetic_energy": "O 91%", "motion": "bends As₂O₇ groups"}, {"frequency_cm-1": 429, "symmetry": "Bu (⊥ b)", "relative_intensity": 49, "raman_active": false, "kinetic_energy": "O 90%", "motion": "bends As₂O₇ groups"}, {"frequency_cm-1": 457, "symmetry": "Bg", "relative_intensity": null, "raman_active": true, "kinetic_energy": "O 93%", "motion": "bends As₂O₇ groups"}, {"frequency_cm-1": 505, "symmetry": "Ag", "relative_intensity": null, "raman_active": true, "kinetic_energy": "O 69%, As 30%", "motion": "bends As₂O₇ groups"}, {"frequency_cm-1": 506, "symmetry": "Au (∥ b)", "relative_intensity": 14, "raman_active": false, "kinetic_energy": "O 95%", "motion": "bends As₂O₇ groups"}, {"frequency_cm-1": 788, "symmetry": "Bu (⊥ b)", "relative_intensity": 27, "raman_active": false, "kinetic_energy": "O 96%", "motion": "stretches As–O"}, {"frequency_cm-1": 798, "symmetry": "Bu (⊥ b)", "relative_intensity": 100, "raman_active": false, "kinetic_energy": "O 79%, As 21%", "motion": "stretches As–O antisymmetrically"}, {"frequency_cm-1": 822, "symmetry": "Au (∥ b)", "relative_intensity": 82, "raman_active": false, "kinetic_energy": "O 80%, As 20%", "motion": "stretches As–O antisymmetrically"}, {"frequency_cm-1": 835, "symmetry": "Ag", "relative_intensity": null, "raman_active": true, "kinetic_energy": "O 90%", "motion": "stretches As–O"}, {"frequency_cm-1": 860, "symmetry": "Ag", "relative_intensity": null, "raman_active": true, "kinetic_energy": "O 91%", "motion": "stretches As–O"}, {"frequency_cm-1": 869, "symmetry": "Bg", "relative_intensity": null, "raman_active": true, "kinetic_energy": "O 82%, As 18%", "motion": "stretches As–O antisymmetrically"}, {"frequency_cm-1": 1030, "symmetry": "Bu (⊥ b)", "relative_intensity": 73, "raman_active": false, "kinetic_energy": "O 96%", "motion": "stretches As–O antisymmetrically"}]}}, "ground_state": {"method": "r²SCAN+U", "program": "dft", "energy_above_hull_meV_per_atom": 34, "magnetic_order": "antiferromagnetic"}, "notes_on_the_results": {"notes": ["The field's k-mesh was a little too coarse. So HSE06's response is corrected by half of the change that PBEsol+U shows from that mesh to a converged one, since HSE06's electronic permittivity changed by about that share in our tests. Uncorrected, the mean electronic permittivity is 3.48. In our tests HSE06's electronic permittivity was 5% below the measured one in MnO, and 7 to 25% below PBEsol+U's in four oxides.", "The second strongest line, at 822 cm⁻¹, is 82% as strong as the strongest, so a small error could make them change places. No line or strength counts as a value, since the structure is unstable.", "The Born charges, as means over directions and each element's atoms, are 2.34 for Ni, 4.13 for As and −1.85 for O.", "An imaginary frequency means that in r²SCAN+U the crystal would distort along that vibration. Moving the atoms along the vibration at 90i cm⁻¹ would lower the space group to Cm.", "The remaining notes are on the crystal's structure and ground state.", "Another structure of this formula, a measured one (COD 2104873) in space group P1, lies 9 meV per atom below the crystal."]}, "run_times": {"this_property": ["r²SCAN+U finite-difference Γ-point phonons with their ground state (22 atoms, 45 k-points, spin-polarised): 19 min on 16 vCPUs (AMD EPYC).", "r²SCAN+U single point with Berry-phase polarisation, 21 runs (22 atoms, 75 k-points, spin-polarised): 54 s to 2.5 min each on 16 vCPUs (AMD EPYC), summing to 43 min.", "HSE06 single point (22 atoms, 12 k-points, spin-polarised): 27 s on 16 vCPUs (AMD EPYC).", "HSE06 DFPT permittivity and Born charges with their ground state (22 atoms, 12 k-points, spin-polarised): 35 min on 16 vCPUs (AMD EPYC).", "PBEsol+U single point (22 atoms, 45 k-points, spin-polarised): 15 s on 4 vCPUs (AMD EPYC).", "PBEsol+U single point (22 atoms, 144 k-points, spin-polarised): 13 s on 16 vCPUs (AMD EPYC).", "PBEsol+U single point with band energies, 2 runs (22 atoms, 144 k-points, spin-polarised): 15 s (bands at 10 k-points) and 26 s (bands at 89 k-points) on 16 vCPUs (AMD EPYC).", "PBEsol+U DFPT permittivity and Born charges with their ground state, 2 runs (22 atoms, spin-polarised): 1.7 min (12 k-points) and 7.3 min (45 k-points, 288-point k-mesh for the field's response in a reduced basis) on 16 vCPUs (AMD EPYC).", "Together these used 28 vCPU-hours."]}}